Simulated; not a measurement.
{"material": "amorphous Ge₂₆Te₃₉Se₃₅", "family": "selector and phase-change alloys", "design": {"base": "Ge", "second": "Se", "second_percent": 35, "third": "Te", "third_percent": 39, "fourth": null, "fourth_percent": 0}, "nominal_atomic_percent": {"Ge": 26.0, "Se": 35.0, "Te": 39.0}, "method": "One cell of this glass, which learned potentials quenched from the melt and DFT then relaxed. One cell's values scatter about the glass's. The melts were cooled under a load, which was chosen to bring six trial glasses near their measured densities. So fast a quench leaves more disorder than a real glass has, and the composition may really crystallise or unmix. VASP then calculated the cells in r²SCAN+rVV10 at one k-point, without spin. A cell counts as relaxed if no force is over 0.15 eV/Å. A learned potential proposes how the ions follow a strain or a field, and directions in which it slides are pinned. That can leave one cell's modulus a fifth too high. The moduli are Voigt's averages, an upper bound. Neighbours are counted within 0.4 Å of the sum of their covalent radii but not across four-membered rings, and their means are over the atoms. The mean bond length averages each kind of bond's median. The formation energy is from the elements' crystals and molecules, whose runs had their own cutoff and k-meshes, with no correction. The electrons' responses are plain r²SCAN's. The spectrum is of independent electrons on a finer mesh, with the empty bands raised by HSE06's shift. Tauc's line is fitted where α is 100,000 to 400,000 per cm. The index is at 1550 nm, from that spectrum alone. The index leaves out the defects' absorption, below the Tauc gap or under 0.25 eV in r²SCAN. A nearly gapless cell's index can be a fifth from the others'.", "check_against_measurements": {"summary": "Against measurements on chalcogenide films and glasses, this method's mean error, and its root-mean-square error in a change, were: density 3% low and 4% (32 cases, and 1 with no value); Young's modulus 14% low and 20% (32 cases); index 7% high and 11% (18 cases); dielectric constant κ 4% high and 24% (8 cases, and 2 with no value); Tauc gap 22% low and 29% (27 cases). Over amorphous materials of all sorts, they were 1% high and 2% for 50 bond lengths, and 1% high and 13% for 53 coordination numbers. Between like materials the Tauc gap did no better than predicting no change. There were too few cases to judge dielectric constant κ. No formation energy or thermal conductivity was compared.", "properties": {"density": {"bar": "met", "least_change_taken_as_resolved": "10%"}, "Young's modulus": {"bar": "missed, with an error in a change of 20%, against a bar of 13% and 44% for predicting no change", "least_change_taken_as_resolved": "22%"}, "refractive index": {"bar": "missed, with an error in a change of 11%, against a bar of 3.5% and 22% for predicting no change", "least_change_taken_as_resolved": "13%"}, "mean bond length": {"bar": "missed, with an error in a change of 2.7% among films, against a bar of 2% and 22% for predicting no change", "least_change_taken_as_resolved": "4%"}, "mean coordination number": {"bar": "missed, with an error in a change of 13% (15% among films), against a bar of 10% and 69% for predicting no change", "least_change_taken_as_resolved": "17%"}}, "failed": {"Tauc gap, between like materials": "an error in a change of 29%, against a bar of 9% and 24% for predicting no change"}}, "atoms_in_the_cell": {"Ge": 26, "Se": 35, "Te": 39}, "density_g_per_cm3": 4.825, "youngs_modulus_gpa": 19.101, "mean_coordination": 2.52, "mean_bond_length_angstrom": 2.528, "formation_energy_ev_per_atom": -0.064, "refractive_index": 3.236, "tauc_gap_ev": 1.014, "bulk_modulus_gpa": 15.476, "shear_modulus_gpa": 7.379, "electronic_dielectric_constant": 9.913, "hse06_gap_between_levels_at_gamma_ev": 1.028, "failures": [], "structure_from_the_learned_potential": {"cubic_cell_side_angstrom": 14.816, "positions_angstrom": {"Ge": [[13.2, 11.374, 13.548], [13.122, 2.345, 7.063], [3.716, 6.79, 2.337], [4.551, 3.918, 8.669], [9.877, 9.744, 14.342], [7.146, 4.78, 10.947], [13.474, 5.586, 8.882], [1.086, 2.579, 9.342], [8.577, 6.656, 7.801], [9.681, 0.343, 2.454], [12.111, 7.545, 1.3], [6.995, 1.437, 9.388], [2.936, 13.102, 2.322], [1.786, 6.126, 7.938], [13.638, 8.91, 10.534], [12.367, 0.834, 3.891], [2.551, 12.337, 5.848], [3.223, 9.543, 3.66], [1.722, 9.433, 9.602], [4.727, 0.791, 6.3], [5.695, 5.498, 14.577], [3.606, 2.29, 0.801], [6.392, 1.024, 3.208], [1.393, 13.592, 14.014], [13.979, 13.741, 6.412], [9.527, 7.431, 4.89]], "Se": [[6.013, 6.361, 1.998], [9.018, 4.923, 9.452], [3.051, 11.369, 9.816], [2.924, 14.311, 4.593], [12.135, 3.652, 8.817], [12.354, 0.151, 7.645], [7.59, 6.204, 5.641], [1.331, 10.757, 4.481], [0.683, 2.465, 7.035], [13.047, 11.712, 5.631], [0.893, 8.533, 11.674], [3.399, 2.188, 9.846], [5.736, 3.145, 0.041], [6.428, 2.925, 7.587], [2.622, 5.178, 0.892], [9.264, 0.916, 9.008], [14.281, 13.293, 12.654], [14.573, 1.117, 10.578], [10.425, 14.452, 4.593], [3.133, 8.028, 8.316], [2.964, 8.829, 1.41], [0.998, 14.437, 1.34], [11.379, 7.998, 13.868], [3.342, 7.318, 4.617], [14.54, 0.019, 4.398], [12.195, 7.02, 10.281], [10.741, 7.26, 6.948], [9.446, 11.243, 6.426], [8.401, 13.454, 1.369], [5.185, 5.764, 10.02], [6.643, 2.485, 11.495], [3.342, 4.717, 6.81], [14.483, 9.742, 8.484], [8.3, 2.27, 2.476], [12.27, 10.618, 11.446]], "Te": [[7.262, 12.501, 8.218], [6.462, 10.518, 0.441], [7.801, 6.074, 13.127], [10.624, 14.772, 12.99], [10.707, 2.698, 12.136], [3.47, 6.407, 13.586], [5.398, 10.93, 3.889], [2.697, 11.365, 14.214], [8.024, 14.754, 14.009], [9.181, 13.353, 10.025], [4.673, 11.044, 6.586], [12.998, 9.723, 2.423], [5.013, 3.02, 4.302], [13.949, 2.468, 12.809], [14.402, 6.376, 6.586], [5.312, 14.243, 9.183], [10.556, 6.066, 2.852], [9.466, 9.631, 10.157], [0.92, 5.079, 10.283], [1.962, 2.677, 13.457], [13.109, 3.697, 0.85], [11.077, 12.06, 0.055], [12.022, 0.639, 1.311], [6.9, 14.379, 5.268], [2.521, 2.82, 3.192], [4.952, 14.774, 1.197], [10.573, 4.128, 14.453], [14.265, 6.239, 0.743], [5.078, 10.266, 11.154], [8.026, 10.443, 12.595], [1.261, 13.277, 7.901], [9.413, 9.976, 4.155], [12.344, 3.275, 4.783], [14.727, 9.872, 0.25], [11.664, 11.104, 7.68], [3.066, 0.225, 12.615], [8.344, 8.72, 1.355], [4.936, 12.428, 12.89], [7.28, 8.692, 8.763]]}}, "structure_relaxed_by_dft": {"cubic_cell_side_angstrom": 14.909, "positions_angstrom": {"Ge": [[13.3, 11.41, 13.601], [13.236, 2.289, 7.135], [3.818, 6.859, 2.367], [4.63, 3.98, 8.687], [9.895, 9.862, 14.263], [7.181, 4.904, 11.004], [13.521, 5.522, 8.994], [1.203, 2.556, 9.255], [8.66, 6.67, 7.792], [9.797, 0.287, 2.517], [12.186, 7.603, 1.189], [7.073, 1.553, 9.489], [3.104, 13.125, 2.406], [1.809, 6.06, 8.096], [13.657, 8.908, 10.533], [12.51, 0.813, 3.938], [2.62, 12.407, 5.922], [3.317, 9.579, 3.769], [1.61, 9.46, 9.537], [4.919, 0.991, 6.445], [5.774, 5.603, 14.655], [3.765, 2.42, 0.771], [6.532, 1.098, 3.385], [1.384, 13.639, 14.179], [13.999, 13.76, 6.455], [9.682, 7.455, 4.855]], "Se": [[6.126, 6.481, 1.98], [9.08, 4.969, 9.516], [2.948, 11.39, 9.843], [3.056, 14.339, 4.639], [12.227, 3.552, 8.915], [12.396, 0.109, 7.69], [7.757, 6.188, 5.593], [1.421, 10.803, 4.566], [0.714, 2.424, 6.963], [13.023, 11.747, 5.744], [0.845, 8.487, 11.601], [3.492, 2.283, 9.938], [5.974, 3.284, 0.076], [6.532, 2.983, 7.603], [2.691, 5.219, 1.009], [9.335, 0.901, 9.261], [14.302, 13.443, 12.873], [14.801, 1.019, 10.44], [10.616, 14.438, 4.613], [3.071, 8.057, 8.296], [3.127, 8.949, 1.474], [1.036, 14.279, 1.486], [11.451, 8.121, 13.852], [3.423, 7.344, 4.666], [14.664, 14.899, 4.492], [12.213, 7.001, 10.326], [10.818, 7.349, 6.98], [9.349, 11.226, 6.337], [8.513, 13.461, 1.491], [5.273, 5.879, 9.938], [6.538, 2.626, 11.544], [3.329, 4.684, 6.856], [14.428, 9.803, 8.469], [8.459, 2.25, 2.578], [12.354, 10.659, 11.482]], "Te": [[7.358, 12.549, 8.706], [6.548, 10.705, 0.203], [7.759, 6.352, 13.11], [10.558, 0.156, 13.209], [10.297, 2.769, 12.238], [3.484, 6.478, 13.777], [5.522, 10.902, 4.162], [2.758, 11.446, 14.198], [7.958, 14.801, 14.298], [8.969, 13.658, 10.665], [4.731, 11.117, 6.795], [13.198, 9.725, 2.326], [5.259, 3.219, 4.339], [13.969, 2.526, 12.339], [14.528, 6.294, 6.734], [5.381, 14.45, 9.165], [10.701, 6.089, 2.797], [9.565, 9.645, 10.055], [0.843, 4.958, 10.396], [1.512, 2.557, 13.93], [13.067, 3.722, 0.603], [11.163, 12.088, 14.905], [12.129, 0.654, 1.364], [7.032, 14.574, 5.472], [2.76, 2.896, 3.331], [5.082, 0.051, 1.398], [10.481, 4.175, 14.571], [14.19, 6.261, 0.215], [4.953, 10.242, 11.119], [8.032, 10.543, 12.484], [1.206, 13.289, 7.927], [9.622, 9.991, 4.112], [12.393, 3.248, 4.887], [14.907, 9.902, 0.174], [11.461, 11.226, 7.775], [2.833, 0.418, 12.808], [8.358, 8.793, 1.134], [4.952, 12.459, 12.783], [7.326, 8.665, 8.807]]}}, "run_times": ["melt and quench on a learned NEP in LAMMPS, and an anneal on PET-MAD-S 1.6, 6 runs (100 atoms): 1,046 to 1,864 s each on 4 vCPUs (AMD EPYC).", "r²SCAN+rVV10 relaxation in VASP, 6 runs (100 atoms): 862 to 1,329 s each on 16 vCPUs (AMD EPYC, Intel Xeon).", "r²SCAN response to a field in VASP, with no result, 3 runs: 167 to 11,402 s each on 16 vCPUs (AMD EPYC, Intel Xeon).", "r²SCAN+rVV10 elastic constants in VASP, 6 runs (100 atoms): 848 to 1,336 s each on 16 vCPUs (AMD EPYC, Intel Xeon).", "HSE06 levels in VASP, 4 runs (100 atoms): 193 to 292 s each on 16 vCPUs (AMD EPYC, Intel Xeon).", "r²SCAN optical spectrum in VASP, 4 runs (100 atoms): 697 to 1,085 s each on 16 vCPUs (AMD EPYC, Intel Xeon).", "r²SCAN response to a field in VASP (100 atoms): 1,621 s on 16 vCPUs (Intel Xeon).", "r²SCAN+rVV10 force constants in VASP (100 atoms): 823 s on 16 vCPUs (Intel Xeon)."]}